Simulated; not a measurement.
{"formula": "Cr4Mn3", "space_group": "I4/mmm", "property": "orbital make-up of the electronic states", "method": {"name": "r²SCAN, with Löwdin's projections of the states", "program": "our DFT code", "known_error": "In our tests on 61 crystals, our DFT code and VASP agreed within 0.05 eV on a centre and 1 point on a share nine times in ten, but another choice of orbitals often changes a share by 10 to 60% of itself, and typically moves a centre by 0.1 eV, or by 0.3 for an early metal's d and 0.7 for a metal's p."}, "notes": ["Our DFT code projects the states on free atoms' orbitals, made orthogonal by Löwdin's method, and our own script averages over energy, so counts and shares are approximate.", "A shell's centre is the mean energy of the middle 80% of its filled states, over all its element's atoms, and its marks are the means around their 10% and 90% points. Its count includes its share of the bonds, so a formally empty shell has one too.", "Energies are from the Fermi level, and states are counted down to −12 eV, or −17 for Cr 3d. A shell may have gaps between its marks, so its centre is a mean and needn't be a level. Weight in a distant band can pull a mark far out, and the centre too.", "Densities of states are of both spins, and are converged to about 5%, except beside narrow peaks and in dips. Those at the Fermi level are averaged over about 0.1 eV, so beside a steep edge they take in its tail.", "The rest of the states lies in shells that aren't named, such as most elements' outer s, or in no orbital, as between the atoms. Most metals' empty p shells aren't projected on, so their neighbours' counts and shares take in part of that weight.", "The remaining notes are on the crystal's structure and ground state.", "r²SCAN puts the magnetic metals Cr, Fe and Co too low in energy beside many of their compounds, so one that has been made can seem unstable, most of all where that element is among its competing phases.", "r²SCAN can give a metal moments that are too large, or that the real one lacks, and can choose the wrong order.", "r²SCAN's large moments on Cr or Mn made several metals' volumes over 5% too large in our tests."], "values": {"filled_shells": {"Cr 3d": {"electrons_per_atom": 5.1, "centre_eV": -2.65, "lower_mark_eV": -4.1, "upper_mark_eV": -1.4}, "Mn 3d": {"electrons_per_atom": 5.5, "centre_eV": -3.5, "lower_mark_eV": -4.6, "upper_mark_eV": -1.7}}, "states_at_the_fermi_level_per_eV_per_atom": 0.4, "mean_states_per_eV_per_atom_in_ranges_from_the_fermi_level": {"−1.5 to 0 eV": 0.44, "−0.3 to 0 eV": 0.47, "0 to 0.3 eV": 0.45, "0 to 1.5 eV": 1.34}, "shares_at_the_fermi_level_percent": {"Cr 3d": 43, "Mn 3d": 33, "the rest": 24}, "states_at_the_fermi_level_per_eV_per_atom_of_its_element": {"Cr 3d": 0.3, "Mn 3d": 0.31}}, "structure": {"cell": {"a": 2.978, "c": 22.146}, "sites": [["Cr", "4e", 0, 0, 0.1391], ["Cr", "4e", 0, 0, 0.43], ["Mn", "2a", 0, 0, 0], ["Mn", "4e", 0, 0, 0.2888]], "relaxed_in": "r²SCAN", "starting_structure": "a calculated one from the Alexandria database"}, "ground_state": {"method": "r²SCAN", "program": "our DFT code", "energy_above_hull_meV_per_atom": 25, "magnetic_order": "antiferromagnetic"}, "notes_on_the_results": {"notes": ["Within 1.5 eV of the Fermi level the density of states, per eV and atom and averaged over about 0.1 eV, is highest (2.15) at the upper end of that range. Within 1.5 eV of the Fermi level it is lowest (0.24) at −1.00 eV."]}, "run_times": {"this_property": ["Our DFT code, r²SCAN single point with density of states (14 atoms, 432 k-points, 1,452-point k-mesh for the density of states, spin-polarised): 48 s on 16 vCPUs (AMD EPYC)."]}}